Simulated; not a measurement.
{"formula": "ScHf4Ti", "space_group": "C2", "property": "Bader charges", "method": {"name": "r²SCAN, with Bader's analysis of the density", "program": "our DFT code", "known_error": "In our tests on over 100 crystals, our DFT code's and VASP's mean charges of an element differed by 0.01 e in the median, and by about 0.3 e at most, in perchlorates, where our DFT code's match a calculation with all the electrons."}, "notes": ["A Bader charge is not an oxidation state: in a salt it's usually smaller, and in an alloy it also counts how the atoms share the space.", "Our own script averages the atoms' charges, and gives any maximum of the density on a bond between two like atoms of a non-metal or metalloid to those atoms.", "Electrons between the atoms, as in an electride, count as an atom's unless the density has a maximum there.", "The values leave out spin–orbit coupling."], "values": {"mean_charges_e": {"Sc": 1.23, "Hf": -0.42, "Ti": 0.44}, "mean_basin_volumes_Å3": {"Sc": 12.7, "Hf": 25.2, "Ti": 16.6}}, "structure": {"cell": {"a": 9.546, "b": 5.495, "c": 5.901, "beta": 122.68}, "sites": [["Sc", "2a", 0, 0, 0], ["Hf", "4c", 0.1609, 0.6547, 0.4971], ["Hf", "4c", 0.1729, 0.4909, 0.009], ["Ti", "2b", 0, 0.1716, 0.5]], "relaxed_in": "r²SCAN", "starting_structure": "a calculated one from the Alexandria database"}, "ground_state": {"method": "r²SCAN", "program": "our DFT code", "energy_above_hull_meV_per_atom": 33, "magnetic_order": "none"}, "run_times": {"this_property": ["Our DFT code, r²SCAN single point with Bader charges (6 atoms, 9×9×9 k-mesh): 78 s on 4 vCPUs (AMD EPYC)."]}}